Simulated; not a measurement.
{"property": "migration barrier of a dopant or an impurity", "host": "TiO2", "host_structure": "rutile", "guest": "Ru", "defect": "interstitial Ru", "charge": 4, "unpaired_electrons": 2, "choice_of_charge": "A rough first look in r²SCAN tried the charges +4, +3, +2 and +1, and set aside +1, for which it had no lowest form that held its carriers. This one was taken as the lowest of the rest over part of the gap. It needn't be the stable one at a given Fermi level.", "definition": "The highest point of the lowest path that was found on which the guest can travel without end in at least one direction, counted from the defect's lowest form (a form is a relaxed local minimum), at a fixed charge and spin. As for diffusion in equilibrium, the path needn't pass through that form, though a guest that starts there has to get out of it first. The guest may take a host atom's site while that atom stays beside it (within 3.3 Å for the lowest form, unless the path has a lower one, and about 4.5 Å on the way, or 0.3 Å more in the larger cell). It leaves out the energy to form the defect, and any trapping at others.", "method": "Plane-wave PAW DFT in our DFT code, on the host's r²SCAN lattice, with the supercell fixed and all atoms free. Forms were relaxed from many starts and joined by climbing-image elastic bands, in r²SCAN at 420 eV, in 72 sites with one mean-value k-point. The search then went on from its low forms and hops in 270 sites with one mean-value k-point. In all it took 244 relaxations and 185 bands in r²SCAN. r²SCAN's barrier is from single points on the deciding structures, at 520 eV with 2×2×2 k-points. HSE06's adds to each of those the change from r²SCAN to HSE06 in the 72-site cell, where both relaxed the forms and the bands. HSE06 had no search of its own. The number of unpaired electrons was held, and a path on which it changes could be lower. A charged cell has a uniform background, and no correction, which would nearly cancel in a barrier. There is no zero-point, thermal, spin–orbit or added dispersion term.", "known_errors": "Against measured barriers of interstitials, r²SCAN missed 13 in covalent semiconductors, mostly silicon, by 0.11 eV on average (at worst 0.75 too low); 5 of H, Li and He in TiO₂, SnO₂ and In₂O₃ by 0.42 eV on average (at worst 1.15 too low); and 10 loosely measured ones, most in nitrides, by 0.43 eV on average (at worst 1.15 too low). HSE06 did about as well. None was of a halogen or in HfO₂, ZrO₂ or Al₂O₃, and a measured barrier can include trapping or be along a harder direction. The search can miss a lower form or path. A second one, with other random starts and twice the effort, moved 3 of 97 barriers by over 0.1 eV. VASP, on the same structures, came within 0.02 eV of 18 r²SCAN barriers of closed-shell defects in hosts with a gap, on average, and 0.11 at worst.", "doubts": ["Some of these results are doubtful; see the notes after them."], "migration_barrier_eV": {"r2SCAN": 1.77, "HSE06": 1.82}, "r2SCAN_barrier_is_for_travel": "within the (0 0 1) plane", "directions": {"about": "These are r²SCAN's as relaxed, and those by extent count from form A. Directions and planes are in the conventional cell, and stand for their equivalents, which together may span more dimensions than one path does. All but the lowest had a lighter search, and so are upper bounds.", "r2SCAN_barriers_by_extent_of_travel_eV": {"within the (0 0 1) plane": 1.77}}, "path": {"about": "Structures and energies here are r²SCAN's as relaxed, before the final single points, and energies count from form A. A letter stands for all of a form's copies by symmetry, and a hop may be taken either way. Up to five of the lowest forms are listed, with those on the path. Other atoms than those named may lie well off their sites.", "forms": {"A": {"r2SCAN_energy_eV": 0.0, "is": "Ru between the sites. Nearest to the guest are 6 O at 1.91 to 2.01 Å."}, "B": {"r2SCAN_energy_eV": 0.16, "is": "Ru on a site of Ti, with a displaced Ti atom 2.6 Å from it. Nearest to the guest are 6 O at 1.92 to 2.08 Å."}, "C": {"r2SCAN_energy_eV": 0.21, "is": "Ru on a site of Ti, with a displaced Ti atom 2.7 Å from it. Nearest to the guest are 6 O at 1.94 to 2.03 Å."}, "D": {"r2SCAN_energy_eV": 0.35, "is": "Ru on a site of Ti, with a displaced Ti atom 2.4 Å from it. Nearest to the guest are 6 O at 1.91 to 2.05 Å."}, "E": {"r2SCAN_energy_eV": 0.53, "is": "Ru between the sites. Nearest to the guest are 6 O at 1.85 to 2.09 Å."}, "F": {"r2SCAN_energy_eV": 0.56, "is": "Ru between the sites. Nearest to the guest are 6 O at 1.89 to 2.07 Å."}, "G": {"r2SCAN_energy_eV": 1.28, "is": "Ru between the sites, with a displaced Ti atom 3.0 Å from it. Nearest to the guest are 6 O at 1.85 to 2.19 Å."}, "H": {"r2SCAN_energy_eV": 1.52, "is": "Ru between the sites. Nearest to the guest are 6 O at 1.85 to 2.07 Å."}, "I": {"r2SCAN_energy_eV": 1.6, "is": "Ru between the sites, with a displaced Ti atom 3.0 Å from it. Nearest to the guest are 4 O at 1.80 to 2.07 Å."}}, "hops": [{"hop": 1, "between": ["E", "A"], "largest_moves": "Ti by 1.5 Å", "r2SCAN_energies_along_it_eV": [0.53, 0.67, 0.62, 0.39, 0.1, 0.01]}, {"hop": 2, "between": ["I", "F"], "largest_moves": "Ru by 1.1 Å", "r2SCAN_energies_along_it_eV": [1.6, 1.72, 1.44, 0.74, 0.56]}, {"hop": 3, "between": ["G", "I"], "largest_moves": "Ru by 0.7 Å", "r2SCAN_energies_along_it_eV": [1.28, 1.44, 1.72, 1.64, 1.6]}, {"hop": 4, "between": ["H", "G"], "largest_moves": "Ti by 1.2 Å", "r2SCAN_energies_along_it_eV": [1.51, 1.58, 1.77, 1.5, 1.28], "is_the_highest": true}], "a_sequence_of_hops_that_repeats": [1, 2, 3, 4, 4, 3, 2, 1], "at_the_highest_saddle": "Nearest to the guest are 6 O at 1.85 to 2.15 Å."}, "other_spins_with_energies_over_this_lowest_form": [{"unpaired_electrons": 0, "is_a_closed_shell": true, "lowest_form_eV": {"r2SCAN": 0.64, "HSE06": 0.75}, "top_of_its_path_eV": {"r2SCAN": 1.75, "HSE06": 1.79}}], "r2SCAN_as_relaxed_by_sites_in_the_supercell_eV": {"72": 2.15, "270": 1.77, "72, for the larger cell's form and saddle": 2.3}, "structures": {"about": "The cells are the host's r²SCAN ones. The atoms are those within 4.5 Å of the guest, in Å from it, as r²SCAN relaxed them. The saddle needn't lie beside the lowest form.", "space_group": "P4_2/mnm (136)", "conventional_cell_ang": [[4.597, 0.0, 0.0], [0.0, 4.597, 0.0], [0.0, 0.0, 2.953]], "supercell_ang": [[13.791, 0.0, 0.0], [0.0, 13.791, 0.0], [0.0, 0.0, 14.767]], "lowest_form": ["Ru 0.00 0.00 0.00", "O -1.04 -1.60 0.00", "O 1.04 1.60 0.00", "O -1.26 0.81 -1.35", "O 1.26 -0.81 -1.35", "O -1.26 0.81 1.35", "O 1.26 -0.81 1.35", "Ti -2.65 -0.03 0.00", "Ti 2.65 0.03 0.00", "Ti 0.00 -2.54 1.54", "Ti 0.00 2.54 -1.54", "Ti 0.00 -2.54 -1.54", "Ti 0.00 2.54 1.54", "O -0.93 3.21 0.00", "O 0.93 -3.21 0.00", "O -0.90 -1.44 2.93", "O 0.90 1.44 2.93", "O -0.90 -1.44 -2.93", "O 0.90 1.44 -2.93", "O -3.24 -0.88 -1.52", "O -3.24 -0.88 1.52", "O 3.24 0.88 -1.52", "O 3.24 0.88 1.52", "Ti -2.25 -0.06 3.00", "Ti -2.25 -0.06 -3.00", "Ti 2.25 0.06 -3.00", "Ti 2.26 0.06 3.00", "O -3.73 1.42 0.00", "O 3.73 -1.42 0.00", "O -1.39 -3.77 -1.49", "O -1.39 -3.77 1.49", "O 1.39 3.77 -1.49", "O 1.39 3.77 1.49", "O -0.93 3.21 2.98", "O 0.93 -3.21 2.98", "O -0.93 3.21 -2.98", "O 0.93 -3.21 -2.98"], "highest_saddle": ["Ru 0.00 0.00 0.00", "O 0.01 -0.05 1.85", "O 0.02 -0.04 -1.85", "O 1.99 -0.31 0.00", "O 0.29 -2.01 0.00", "O 0.27 2.11 0.03", "O -2.12 -0.32 0.00", "Ti -2.25 1.49 0.00", "Ti 1.48 -1.54 1.66", "Ti 1.49 -1.54 -1.66", "O -1.91 2.01 -1.71", "O -1.92 2.00 1.72", "Ti -1.05 0.97 -3.05", "Ti -1.07 0.95 3.05", "O 2.68 1.83 1.50", "O 2.69 1.83 -1.50", "Ti 1.14 3.13 1.43", "O -1.88 -2.73 1.50", "O -1.87 -2.73 -1.50", "Ti 3.62 1.04 0.00", "Ti 1.24 3.22 -1.56", "O 2.29 -0.52 3.00", "O 2.29 -0.52 -3.01", "Ti -1.07 -3.67 0.00", "O 0.39 2.34 3.00", "O 0.49 -2.33 3.00", "O 0.49 -2.33 -3.01", "O 0.40 2.34 -3.01", "O -2.40 -0.44 -2.98", "O -2.41 -0.44 2.97", "Ti -3.35 -1.46 -1.57", "Ti -3.36 -1.46 1.57", "O 2.76 -2.80 1.44", "O 2.76 -2.80 -1.44", "O -0.09 0.04 4.49", "O -0.09 0.04 -4.50"]}, "notes_on_the_results": {"doubts": ["r²SCAN's barrier changed by -0.53 eV from the smaller supercell to the larger, so it may not be converged in the cell's size."]}, "warnings_in_any_run_including_those_set_aside": {"cutoff_below_recommended": "The cutoff of 420 eV is below the recommended 500 eV.", "changed_orbitals": "An atom's p, d or f electrons moved to other orbitals or atoms between two SCF runs.", "changed_spin": "The magnetic moment of an atom or the cell changed by 0.6 Bohr magnetons between two SCF runs.", "neb_electronic_states": "The barrier may be based on energies from two different electronic states.", "neb_end_point": "The last end point is at least 1.059 eV higher than another geometry on the same side of the energy maximum, so the barrier from this end point is underestimated.", "lost_moment": "An atom or the cell lost its initial magnetic moment.", "barrier_in_doubt": "The path is highest at an end point, so it has no barrier, to the accuracy of force_tolerance."}, "run_times": ["a first look at one charge, with several r²SCAN relaxations side by side, in our DFT code (73 atoms): 278 s on 16 vCPUs (AMD EPYC).", "a stretch of the search, which is many r²SCAN relaxations and elastic bands, in our DFT code, 14 runs (73 to 271 atoms): 1,648 to 10,873 s each on 16 vCPUs (AMD EPYC, Intel Xeon).", "r²SCAN single point, in our DFT code, 7 runs (73 atoms): 10 to 43 s each on 16 vCPUs (AMD EPYC, Intel Xeon).", "a stretch of the search, which is many r²SCAN relaxations and elastic bands, in our DFT code, 5 runs (271 atoms): 1,447 to 11,808 s each on 32 vCPUs (AMD EPYC).", "r²SCAN single point, at the higher cutoff and on the finer mesh, in our DFT code, 10 runs (271 atoms): 503 to 1,074 s each on 16 vCPUs (AMD EPYC, Intel Xeon).", "relaxations in r²SCAN and then in HSE06, in our DFT code, 5 runs (73 atoms): 191 to 263 s each on 16 vCPUs (AMD EPYC, Intel Xeon).", "elastic bands in r²SCAN and then in HSE06, with their ends' relaxations, in our DFT code, 5 runs (73 atoms): 403 to 2,067 s each on 16 vCPUs (AMD EPYC, Intel Xeon).", "HSE06 single point, in our DFT code, 2 runs (73 atoms): 67 to 101 s each on 16 vCPUs (AMD EPYC, Intel Xeon).", "r²SCAN single points that test a closed shell against spin-polarised states, in our DFT code (271 atoms): 1,760 s on 16 vCPUs (Intel Xeon).", "r²SCAN and HSE06 single points that test a closed shell against spin-polarised states, in our DFT code, 2 runs (73 atoms): 397 to 619 s each on 16 vCPUs (AMD EPYC, Intel Xeon)."]}